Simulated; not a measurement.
{"formula": "LaAu2ZnGa2", "space_group": "P-3m1", "property": "relaxed structure and formation energy", "method": {"name": "r²SCAN", "program": "our DFT code", "known_error": "On alloys and other crystals with few anions or none in our tests, it missed measured formation enthalpies by 0.05 eV per atom and volumes by 1.5% on average. Its competing phases and elements may have used any of our builds. Put on one zero, their energies agreed within 0.13 meV per atom in nine of ten, but about one magnetic run in fifty ended in another state."}, "notes": ["A learned potential took the relaxation's first steps, and DFT finished it. No distortion of lower symmetry was looked for, except any that an order of spins or orbitals brings, so the crystal may be unstable against one.", "The values with spin–orbit coupling rest on a further run, with no atom moved. All the others leave it out. In our tests on six compounds, our DFT code and VASP differed by 0.01 eV per atom on average in the coupling's effect on the formation energy.", "The hull is built from a list of measured and predicted phases of these elements, in the same method. Most of those were relaxed by a learned potential and then loosely by DFT, which in a few left the potential's cell as it was.", "In our tests the cohesive energies of 22 transition metals missed by 0.4 eV per atom on average, and a compound carries its elements' errors in proportion.", "The states at the Fermi level are averaged over about 0.1 eV.", "The formation energy is relative to double hcp La, fcc Au, hcp Zn and α-Ga.", "Our list of phases has no other structure of this formula, so none was compared."], "structure": {"cell": {"a": 4.396, "c": 7.18}, "sites": [["La", "1a", 0, 0, 0], ["Au", "2d", "1/3", "2/3", 0.3273], ["Zn", "1b", 0, 0, 0.5], ["Ga", "2d", "1/3", "2/3", 0.7229]], "relaxed_in": "r²SCAN", "before_relaxation": {"source": "a calculated one from the Alexandria database", "space_group": "P-3m1", "cell": {"a": 4.451, "c": 7.17}, "sites": [["La", "1a", 0, 0, 0], ["Au", "2d", "1/3", "2/3", 0.3187], ["Zn", "1b", 0, 0, 0.5], ["Ga", "2d", "1/3", "2/3", 0.7248]]}}, "values": {"formation_energy_eV_per_atom": -0.57, "energy_above_hull_meV_per_atom": 92, "cohesive_energy_eV_per_atom": 3.56, "band_gap_eV": 0.0, "states_at_fermi_level_per_eV_per_atom": 0.45, "unenhanced_sommerfeld_coefficient_mJ_per_K2_per_mol_of_atoms": 1.05, "density_g_per_cm3": 10.19, "volume_Å3_per_atom": 20.03, "magnetic_order": "none", "formation_energy_with_spin_orbit_eV_per_atom": -0.586, "band_gap_with_spin_orbit_eV": 0.0, "states_at_fermi_level_with_spin_orbit_per_eV_per_atom": 0.44, "dimensions_of_bonding": 3, "is_polar": false, "nearest_neighbours_Å": {"Au–Ga": 2.56, "Au–Zn": 2.82, "La–Ga": 3.23}, "neighbours": {"La": "6 Ga at 3.23 Å, 6 Au at 3.46 Å and 2 Zn at 3.59 Å", "Au": "4 Ga (3 at 2.56 and 1 at 2.84 Å), 3 Zn at 2.82 Å and 3 La at 3.46 Å", "Zn": "6 Au at 2.82 Å, 6 Ga at 3.00 Å and 2 La at 3.59 Å", "Ga": "4 Au (3 at 2.56 and 1 at 2.84 Å), 3 Zn at 3.00 Å and 3 La at 3.23 Å"}, "shortest_distances_of_other_pairs_Å": {"Au–Au": 3.55}, "lowest_mixture_of_other_formulas": [{"formula": "LaAu2Ga2", "space_group": "P4/nmm", "share_of_atoms": 0.37, "formation_energy_eV_per_atom": -0.76, "structure_is_from": "Alexandria"}, {"formula": "La2Au3Ga5", "space_group": "Ibam", "share_of_atoms": 0.37, "formation_energy_eV_per_atom": -0.757, "structure_is_from": "Alexandria"}, {"formula": "LaAu4Zn9", "space_group": "I4/mcm", "share_of_atoms": 0.259, "formation_energy_eV_per_atom": -0.386, "structure_is_by_analogy": true}], "energy_above_that_mixture_meV_per_atom": 92}, "notes_on_the_results": {"notes": ["No lower state came from starting with parallel or opposed spins."]}, "run_times": {"relaxation_and_ground_state": ["The learned potential PET-MAD, first guess at the structure, which DFT may not use (6 atoms): 13 s on 4 vCPUs (AMD EPYC).", "Our DFT code, r²SCAN single point, 9 runs: from 6 s (6 atoms, 320 k-points, light settings) to 16 s (12 atoms, 192 k-points, spin-polarised, light settings) on 4 vCPUs (AMD EPYC), summing to 88 s.", "Our DFT code, r²SCAN single point, 2 runs (12 atoms, spin-polarised, light settings): 11 s (160 k-points) and 18 s (256 k-points) on 16 vCPUs (AMD EPYC).", "Our DFT code, r²SCAN relaxation (6 atoms, 450 k-points, 4 steps): 15 s on 4 vCPUs (AMD EPYC).", "Our DFT code, r²SCAN single point with band energies (6 atoms, 450 k-points, bands at 237 k-points): 19 s on 4 vCPUs (AMD EPYC).", "Our DFT code, r²SCAN single point with density of states (6 atoms, 196 k-points, 1,568-point k-mesh for the density of states): 11 s on 4 vCPUs (AMD EPYC).", "Our DFT code, r²SCAN+SOC single point with density of states (6 atoms, 196 k-points, 1,568-point k-mesh for the density of states): 14 s on 16 vCPUs (AMD EPYC).", "Together these used 21 vCPU-minutes."]}}